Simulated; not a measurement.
{"step": "Si• + H₂ → Si–H + H", "site": "a dangling bond on Si, backed by three Si (a centre of the Pb family)", "place": "0.7 Å into the Si from interface 1, the upper (110) face of Si under SiO₂", "stack": "HfO₂/SiO₂ on Si(110)", "series": ["the step X• + H₂ → X–H + H (X is the site's own atom), at the dangling bonds in a stack of HfO₂/SiO₂ on Si(110)"], "model": "The clean cell has 290 atoms and is 10.9 × 11.5 Å in the plane. It repeats 15 Å of Si, 5 Å of amorphous SiO₂, 10 Å of amorphous HfO₂ and 5 Å of amorphous SiO₂, with no vacuum. The cell is a periodic stack of 15 Å of Si(110), at its own r²SCAN lattice in the plane, and 10 Å of amorphous HfO₂, of about 8.9 g/cm³, with 5 Å of amorphous SiO₂ between them on each side. The channel's two faces have 20 Si–O and 4 Si–H bonds. The film has just enough oxygen to close every shell. The learned potentials NEP89 and PET-MAD melted the film and cooled it over about 160 ps, with restraints that kept the faces' chosen bonds, the layers and a small dipole, and kept it from crystallising. It was chosen from several such quenches for a clean gap and a weak field in the channel, in r²SCAN. r²SCAN made and undid 24 defects in it, to let it settle, and relaxed its atoms and its period. A real interface has many local structures, and this is only one model.", "method": "Plane-wave PAW DFT in our DFT code, with waves that fade out about a cutoff of 510 eV and end at 561, the one k-point (¼, ¼, ¼) and 0.01 eV of Gaussian smearing. A model of springs sketched routes for this step, with its possible partners and the sides from which they meet. A learned potential followed those, and proposed 2 routes. The meta-GGA r²SCAN took a single point at each one's top, and relaxed the ends of each, with all atoms free in a fixed lattice. It ran a climbing-image nudged elastic band of five inner images on 1 of them. The screened hybrid HSE06 then relaxed that route's ends and band again. The values in the double range-separated hybrid HISS and the long-range corrected hybrid LC-ωPBE are single points on HSE06's structures. The values in r²SCAN+rVV10 and the GGA RPBE are single points on r²SCAN's structures. The periodic images of each stage's fitted dipole are removed by this study's own model of layered dielectrics. Every functional's start, top and end were solved with a search for lower electronic states. This is one step at one site of one model, and another mechanism can be lower. The energies have no vibrations, tunnelling or temperature.", "known_errors": "Against 10 measured activation energies of H₂'s reaction with dangling bonds and of the H's loss, with zero-point terms, HSE06 was 0.35 eV off on average (16% of their size). That missed our marks, but beat predicting no change between like cases. The others' mean misses were: HISS 0.36 eV (17%), r²SCAN 0.39 eV (18%). At the Si and Ge of a channel, its barriers counted from H₂ in the gas were on average 0.33 eV too low (21%), and its energies to free an H atom 0.48 eV too high (18%). Some of the measured barriers count from H₂ dissolved in the oxide, which could move that first error by 0.1 eV (6%) either way. Those are all in Si, SiGe, SiC or SiO₂, and no other material's, passivant's or step's energy was checked. In 162 cases drawn at random, a wider search from another seed found a top over 0.1 eV lower in r²SCAN for 11, by up to 1.05 eV (65% of its barrier). In 124 cases, VASP's r²SCAN barrier on the same structures differed by 0.01 eV on average (0.9%). A site alone was relaxed once from the clean stack's structure, with no search for lower forms. ", "notes": ["In HSE06 the program warned that an end may lie above its minimum, which would make the barrier from it too low.", "In r²SCAN the end reacted as it relaxed, so it was relaxed again with H291–H292 held apart, at about a learned potential's distance. It is no minimum, and energies that count from it depend on that distance.", "In r²SCAN the program warned that the band's barrier is doubtful.", "In r²SCAN no point of the path is higher than its end, which stands for the top."], "conventions": "The reaction energy is the end's less the start's. Each is this route's own local minimum, with the reactants or the products side by side, and their lowest form can lie well under it. Atoms keep their numbers in the clean stack, but for added ones and the site's own H, which follow those, and z runs across the layers. Each near atom is given in one periodic image, so a bond may cross the cell's edge. An IAO charge is an atom's charge in our DFT code's intrinsic atomic orbitals.", "bonds_in_HSE06": {"broken": ["H291–H292"], "formed": ["Si92–H291"]}, "barrier_eV": {"HSE06": 1.01, "HISS": 0.98, "LC-ωPBE": 0.91, "r²SCAN": 1.04, "r²SCAN+rVV10": 1.03, "RPBE": 1.12}, "reverse_barrier_eV": {"HSE06": 0.06, "HISS": 0.08, "LC-ωPBE": 0.11, "r²SCAN": 0.0, "r²SCAN+rVV10": 0.0, "RPBE": 0.0}, "reaction_energy_eV": {"HSE06": 0.94, "HISS": 0.9, "LC-ωPBE": 0.79, "r²SCAN": 1.04, "r²SCAN+rVV10": 1.03, "RPBE": 1.12}, "eV over the neutral dangling bond alone and H₂ in the gas": {"start": {"HSE06": 0.23, "HISS": 0.19, "LC-ωPBE": 0.24, "r²SCAN": 0.17, "r²SCAN+rVV10": 0.06, "RPBE": 0.47}, "top": {"HSE06": 1.24, "HISS": 1.17, "LC-ωPBE": 1.15, "r²SCAN": 1.2, "r²SCAN+rVV10": 1.09, "RPBE": 1.59}, "end": {"HSE06": 1.18, "HISS": 1.1, "LC-ωPBE": 1.03, "r²SCAN": 1.2, "r²SCAN+rVV10": 1.09, "RPBE": 1.59}}, "eV over the neutral passivated site alone and a free H atom": {"start": {"HSE06": -0.89, "HISS": -0.86, "LC-ωPBE": -0.74, "r²SCAN": -1.08, "r²SCAN+rVV10": -1.16, "RPBE": -0.87}, "top": {"HSE06": 0.12, "HISS": 0.12, "LC-ωPBE": 0.16, "r²SCAN": -0.05, "r²SCAN+rVV10": -0.13, "RPBE": 0.25}, "end": {"HSE06": 0.06, "HISS": 0.04, "LC-ωPBE": 0.05, "r²SCAN": -0.05, "r²SCAN+rVV10": -0.13, "RPBE": 0.25}}, "reaction_energy_between_the_separated_parts_eV": {"HSE06": 1.12, "HISS": 1.05, "LC-ωPBE": 0.98, "r²SCAN": 1.25, "r²SCAN+rVV10": 1.22, "RPBE": 1.35}, "agreement_of_the_functionals": {"spread_of_the_barrier": "0.21 eV, or 21% of HSE06's barrier", "all_give_the_reaction_energy_one_sign": true}, "paths": {"HSE06": {"distance_along_it_angstrom": [0.0, 1.13, 2.03, 3.0, 3.79, 5.02, 6.39], "uncorrected_energy_eV": [0.0, 0.03, -0.01, -0.01, 1.01, 1.0, 0.94], "lengths_angstrom": {"Si92–H291": [2.98, 2.66, 2.63, 2.38, 1.51, 1.49, 1.49], "H291–H292": [0.74, 0.75, 0.75, 0.75, 1.7, 2.88, 4.15]}}, "r²SCAN": {"distance_along_it_angstrom": [0.0, 0.84, 1.66, 2.7, 3.22, 3.88, 4.79], "uncorrected_energy_eV": [0.0, 0.03, 0.04, -0.03, -0.01, 0.69, 1.04], "lengths_angstrom": {"Si92–H291": [3.15, 2.76, 2.65, 2.63, 2.45, 1.73, 1.49], "H291–H292": [0.74, 0.74, 0.75, 0.75, 0.75, 1.07, 2.2]}}}, "hydrogen's_vibrations_in_r²SCAN": {"moving_atoms_with_all_others_held": ["H291", "H292"], "harmonic_modes_per_cm": {"start": ["103i", 155, 284, 332, 524, 4427], "top": ["74i", 257, 393, 598, 634, 2095], "end": ["74i", 257, 393, 598, 634, 2095], "H₂ in the gas": [4437]}, "zero_point_energy_to_add_eV": {"barrier": {"H": -0.108, "D": -0.076}, "top_over_H₂_in_the_gas": {"H": -0.03, "D": -0.02}, "reverse_barrier": {"H": 0.0, "D": 0.0}, "reaction_energy": {"H": -0.108, "D": -0.076}}}, "rates": {"about": "Estimates as (kT/h) exp(−barrier/kT), with any zero-point term above, and with no entropy or tunnelling. They are for atoms that already lie as at that end, so the supply of a reactant isn't in them. A barrier under 0.15 eV has none, nor has a path with no top between its ends, or an end that is held or that lies over a dip. The isotope ratio is from the harmonic partition functions of the modes above. An error of 0.1 eV is a factor of 18 at 125 °C, and of 6 at 400 °C.", "forward at 125 °C": {"log10_per_second": {"HSE06": 1.5, "HISS": 1.9, "LC-ωPBE": 2.8}, "spread_in_decades": 1.3}, "forward at 400 °C": {"log10_per_second": {"HSE06": 6.4, "HISS": 6.6, "LC-ωPBE": 7.1}, "spread_in_decades": 0.7}}, "electrons_in_HSE06": {"gap of Si, eV": 1.13, "start": {"iao_charges": {"H291": -0.03, "H292": 0.03, "Si92": -0.1}, "hirshfeld_spins": {"Si92": 0.55}, "localised orbitals over the valence edge of Si": [{"eV": -0.07, "spin": "up", "filling": 1.0, "largest_shares": {"Si92": 0.25, "Si77": 0.04, "Si71": 0.04, "Si85": 0.04}}, {"eV": 1.31, "spin": "down", "filling": 0.0, "largest_shares": {"Si92": 0.38}}]}, "top": {"iao_charges": {"H291": -0.07, "H292": 0.0, "Si92": 0.02}, "hirshfeld_spins": {"H292": 0.71}}, "end": {"iao_charges": {"H291": -0.06, "H292": 0.02, "Si92": 0.01}, "hirshfeld_spins": {"H292": 0.79}}}, "ends_in_HSE06": {"start": [{"atom": "H291", "bonds_angstrom": {"H292": 0.743}}, {"atom": "H292", "bonds_angstrom": {"H291": 0.743}}, {"atom": "Si92", "bonds_angstrom": {"Si81": 2.311, "Si85": 2.328, "Si90": 2.329}, "bond_angles_degrees": [111.0, 111.7, 114.6]}], "end": [{"atom": "H291", "bonds_angstrom": {"Si92": 1.489}}, {"atom": "H292", "bonds_angstrom": {}}, {"atom": "Si92", "bonds_angstrom": {"H291": 1.489, "Si81": 2.33, "Si85": 2.341, "Si90": 2.352}, "bond_angles_degrees": [106.9, 109.0, 109.2, 109.3, 110.0, 112.4]}]}, "near_atoms_in_HSE06_angstrom": {"start": {"H292": [0.76, -2.18, 0.09], "H291": [1.21, -1.6, 0.03], "O103": [-1.36, -2.02, -0.7], "O108": [-0.56, 2.35, -0.92], "O122": [0.18, -0.06, 2.75], "O217": [2.58, -0.5, 1.51], "O176": [0.29, 2.53, 1.47], "Si92": [2.44, 0.03, -2.15], "Si206": [1.77, -0.18, 2.85], "Si91": [-1.59, -1.86, -2.37], "Si136": [-2.87, -1.92, -0.06], "O98": [-3.45, -0.47, -0.62], "Hf227": [-0.04, 1.99, 3.3], "O163": [-2.92, -2.04, 1.53], "O107": [1.83, 3.38, -0.62], "Si81": [1.16, 0.04, -4.08], "Si254": [3.89, -1.43, 1.32], "Si85": [3.54, -1.97, -1.72], "O284": [0.41, -2.79, 3.45], "O97": [4.24, -1.71, -0.23], "O105": [1.33, -4.54, -0.51], "O140": [-2.12, 1.96, 3.78], "Si90": [3.91, 1.84, -2.11], "O252": [-0.36, -4.54, 1.63], "O164": [3.53, -2.77, 2.15], "Si93": [2.31, -4.07, -1.78], "O223": [-2.4, 3.97, 2.21], "O102": [4.8, 1.85, -0.7], "Si212": [-3.48, 3.96, 1.01], "O272": [-4.51, 2.73, 1.3], "Si277": [0.7, -5.4, 0.74], "Si77": [4.99, -1.88, -3.76]}, "top, those over 0.1 Å from the start": {"H292": [0.0, 0.0, 0.0], "H291": [1.36, 0.22, -1.0], "O217": [2.49, -0.58, 1.47]}, "end, those over 0.1 Å from the start": {"H292": [-2.06, 0.95, 1.2], "H291": [1.39, 0.25, -1.0], "O217": [2.49, -0.58, 1.46]}}, "run_times": ["r²SCAN relaxation in our DFT code (290 atoms): 198 s on 16 vCPUs (AMD EPYC).", "r²SCAN single point with a search for lower states in our DFT code, 4 runs (289 to 291 atoms): 184 to 257 s each on 32 vCPUs (AMD EPYC, Intel Xeon).", "sketches of the reaction's routes from a model of springs: 5 s on 2 vCPUs (AMD EPYC).", "searches for saddles and their ends with a learned potential, and not DFT (291 atoms): 23 s on one shared H100.", "r²SCAN single point in our DFT code, 2 runs (291 atoms): 227 to 306 s each on 16 vCPUs (Intel Xeon).", "r²SCAN relaxation of a reaction's end in our DFT code, 6 runs (289 to 291 atoms): 360 to 1,343 s each on 16 vCPUs (AMD EPYC, Intel Xeon).", "r²SCAN elastic band in our DFT code (291 atoms): 1,922 s on 32 vCPUs (Intel Xeon).", "HSE06 relaxation in our DFT code (290 atoms): 464 s on 32 vCPUs (AMD EPYC).", "HSE06 single point with a search for lower states in our DFT code, 5 runs (289 to 291 atoms): 55 to 86 s each on one H200.", "HSE06 relaxation of a reaction's end in our DFT code, 3 runs (289 to 291 atoms): 34 to 73 s each on one H200.", "HSE06 elastic band in our DFT code (291 atoms): 429 s on one H200.", "HISS single point with a search for lower states in our DFT code, 5 runs (289 to 291 atoms): 73 to 100 s each on one H200.", "RPBE single point with a search for lower states in our DFT code, 4 runs (289 to 291 atoms): 107 to 462 s each on 32 vCPUs (AMD EPYC, Intel Xeon).", "r²SCAN+rVV10 single point with a search for lower states in our DFT code, 4 runs (289 to 291 atoms): 116 to 320 s each on 32 vCPUs (AMD EPYC, Intel Xeon).", "LC-ωPBE single point with a search for lower states in our DFT code, 5 runs (289 to 291 atoms): 128 to 151 s each on one H200.", "r²SCAN displacements of hydrogen in our DFT code (291 atoms): 1,330 s on 16 vCPUs (Intel Xeon).", "r²SCAN displacements of hydrogen in our DFT code, which needed a larger machine: 1,099 s on 16 vCPUs (AMD EPYC).", "r²SCAN displacements of hydrogen in our DFT code (291 atoms): 697 s on 32 vCPUs (AMD EPYC)."]}